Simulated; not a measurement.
{"formula": "Ba2MgAu4Sn3", "space_group": "P-4m2", "property": "optical response and colour of a metal", "method": {"name": "r²SCAN", "program": "dft", "known_error": "In our tests on 21 metals, its reflectance near 633 nm missed the measured one by 4 percentage points in the median, but by 19 to 28 in copper, TiN and AuAl₂, and in an earlier test by 38 in VN."}, "notes": ["The spectrum is that of independent particles, without local fields or spin–orbit coupling. The free electrons' damping isn't calculated, but taken as 0.1 eV. The transitions between bands are smeared by 0.1 eV, and their lifetimes, which would smooth peaks and dips, are left out.", "A reflectance is a flat surface's at normal incidence, and the colour is that of its mirror reflection in daylight. They and ε are means over polarisations. The film is free-standing and has that mean ε, and the sunlight is AM1.5G. The sphere is far smaller than the wavelength, and a value for a range is a mean over photon energy. The dip is the lowest clear local minimum from 390 to 750 nm, and its place is only rough.", "r²SCAN puts the filled d bands of Au too high, so any transitions from them begin too low, in a true metal by some tenths of an eV.", "The lowest plasmon is taken as the first energy at which ε₁ rises through zero with an ε₂ under 2, or under 5 if that zero is sharp. The strongest peak of energy loss can lie far higher. Over 8 eV ε₁ often grazes zero, so the plasmon can be many eV wide, and another zero could have counted. Its energy hasn't been tested against measurement."], "structure": {"cell": {"a": 4.817, "c": 11.159}, "sites": [["Ba", "2g", 0, 0.5, 0.2596], ["Mg", "1a", 0, 0, 0], ["Au", "1c", 0.5, 0.5, 0.5], ["Au", "1d", 0, 0, 0.5], ["Au", "2g", 0, 0.5, 0.8756], ["Sn", "1b", 0.5, 0.5, 0], ["Sn", "2g", 0, 0.5, 0.6278]], "relaxed_in": "r²SCAN", "starting_structure": "a calculated one from the Alexandria database"}, "values": {"unscreened_plasma_energy_of_free_electrons_eV": 4.24, "least_unscreened_plasma_energy_over_polarisations_eV": 3.71, "polarisation_of_plasmon_and_onset": "across c", "lowest_plasmon_eV": 10.67, "interband_onset_eV": null, "reflectance_percent": {"450 nm": 51, "550 nm": 58, "633 nm": 55, "650 nm": 54}, "permittivity_at_633_nm": {"ε1": -0.28, "ε2": 20}, "dip_in_reflectance": {"wavelength_nm": 700, "reflectance_percent": 51}, "interband_ε2": {"0.5 eV": 47, "0.75 eV": 29, "1 eV": 24, "1.25 eV": 18, "1.5 eV": 16, "2 eV": 20, "3 eV": 10, "5 eV": 6.2}, "plasmonic_quality_−ε1/ε2_at_633_nm": 0.01, "colour_CIELAB": {"L*": 80, "a*": -3, "b*": 6, "C*": 6}, "sunlight_absorbed_by_an_opaque_piece_percent": 42, "daylight_through_a_10_nm_film_percent": 25, "width_of_hyperbolic_range_eV": 0.0, "absorption_of_a_small_sphere_in_water_um2_per_um3": {"400 to 700 nm": 20, "700 to 1350 nm": 7.0}, "mean_interband_ε2_from_800_to_2500_nm": 25}, "ground_state": {"method": "r²SCAN", "program": "dft", "energy_above_hull_meV_per_atom": 13, "magnetic_order": "none"}, "notes_on_the_results": {"notes": ["The free electrons' plasma energy is 4.24 eV (4.5 across c and 3.7 along c). The plasmon is given for light polarised across c, where the crystal conducts best. That polarisation's ε₁ first rises through zero at 1.46 eV, but with an ε₂ of 18 that is too damped to count as a plasmon. The lowest zero that is sharp, or has little loss, is the plasmon at 10.67 eV.", "For light polarised across c, the ε₂ of the transitions between bands is already over 1 at 0.3 eV, the lowest energy that is looked at, so no onset is given. A clear window, in which it stays under 1 just above the plasmon, is looked for only where the plasmon lies under 5 eV.", "At 633 nm, by axis, ε is 3.2 + 22i across c and −7.2 + 17i along c. Depending on the polarisation, it reflects 53% across c and 61% along c, a contrast of 8 points.", "The absorption of a small sphere of it in water has no strong, clear peak between 0.5 and 5 eV, but rises to 70 μm² per μm³ by 5 eV. The sphere's plasmon needs ε₁ near −3.5 and a small ε₂.", "From 1.47 eV to 2.08 eV, ε₁ is negative for one polarisation and positive for another. But to count as hyperbolic it has to be larger in size than ε₂ in both, and no such range is 0.05 eV wide. Within that stretch it comes nearest at 1.85 eV, where ε is 3.9 + 19i across c and −3.8 + 18i along c."]}, "run_times": {"this_property": ["r²SCAN single point with independent-particle optics (10 atoms, 256 k-points, 128-point k-mesh for the optics, 158 bands, k·p interpolation between the k-points): 2.1 min on 4 vCPUs (AMD EPYC)."]}}